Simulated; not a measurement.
{"formula": "Zr2Cu2In", "space_group": "P4_2/mnm", "property": "electric field gradients and quadrupole couplings", "method": {"name": "r²SCAN", "program": "dft", "known_error": "In our tests on 74 crystals, none a known magnet or with a U, 83 quadrupole couplings lay typically 10% from the measured ones, but small ones can be far off, and in four salts with nearly degenerate d orbitals Fe's Mössbauer splittings were mostly 1.6 to 3 times too large."}, "notes": ["The gradients are for atoms at rest. Vzz is the tensor's principal value of largest size. A coupling is the size of eQVzz/h, for the isotope's tabulated quadrupole moment Q (Stone, IAEA, INDC(NDS)-0833, 2021). A site's number counts its element's sites in the structure's order.", "Spin–orbit coupling is left out, which can move the gradients at and beside In. In our tests it moved some heavy elements' by next to nothing, and Bi's in Bi₂Se₃ by over half.", "The gradients are those of the magnetic state, whose order, uneven filling of the orbitals or slight distortion can give a site a gradient or an asymmetry that the structure's symmetry forbids. Where it makes a site's atoms differ, the largest is given. An NQR line leaves out the hyperfine field of that order, which would split it."], "caution": "Some of these results are doubtful; see the notes after them.", "values": {"sites": {"Zr1": {"Vzz_1e21_V_per_m2": 5.81, "asymmetry": 0.06, "isotope": "91Zr", "quadrupole_coupling_size_MHz": 24.7, "highest_NQR_line_MHz": 7.42}, "Zr2": {"Vzz_1e21_V_per_m2": 7.71, "asymmetry": 0.64, "isotope": "91Zr", "quadrupole_coupling_size_MHz": 32.8, "highest_NQR_line_MHz": 9.21}, "Cu": {"Vzz_1e21_V_per_m2": 3.01, "asymmetry": 0.82, "Vzz_axis": "at right angles to c", "isotope": "63Cu", "quadrupole_coupling_size_MHz": 16.0, "highest_NQR_line_MHz": 8.84}, "In": {"Vzz_1e21_V_per_m2": 8.94, "asymmetry": 0.0, "isotope": "115In", "quadrupole_coupling_size_MHz": 167, "highest_NQR_line_MHz": 27.8}}}, "structure": {"cell": {"a": 7.221, "c": 6.842}, "sites": [["Zr", "4f", 0.1512, 0.1512, 0], ["Zr", "4g", 0.3079, 0.6921, 0], ["Cu", "8j", 0.3772, 0.3772, 0.2019], ["In", "4d", 0, 0.5, 0.25]], "relaxed_in": "r²SCAN", "starting_structure": "a calculated one from the Open Quantum Materials Database"}, "ground_state": {"method": "r²SCAN", "program": "dft", "energy_above_hull_meV_per_atom": 0, "magnetic_order": "ferromagnetic", "kind_of_order_is_decided_in_this_method": false}, "notes_on_the_results": {"notes": ["By Löwdin's projections, Cu's d orbitals hold 9.63 electrons, and dxy + dx²−y² − (dxz + dyz)/2 − dz² is −0.01, with z along the axis of Vzz. These counts move charge from anions to cations, so they compare only between sites with like neighbours, and to about 0.03 electron. A positive imbalance makes Vzz more positive, but uneven p orbitals, which aren't counted, often outweigh it.", "At Zr1, Zr2 and In, a coarser mesh of k-points may change the gradient by up to a quarter, or by 0.04 × 10²¹ V/m² where it is small.", "Where the asymmetry is near 1, Vzz's sign and axis say little.", "The remaining notes are on the crystal's structure and ground state.", "The magnetic order is undecided, since the lowest states are too close to rank with confidence. DFT often gives a metal weak moments that the real one lacks, so this one's may not be real."]}, "run_times": {"this_property": ["r²SCAN single point with electric field gradients, 2 runs (20 atoms, spin-polarised): 60 s (250 k-points) and 77 s (588 k-points) on 16 vCPUs (AMD EPYC).", "r²SCAN single point (20 atoms, 256 k-points, spin-polarised): 52 s on 16 vCPUs (AMD EPYC).", "Together these used 50 vCPU-minutes."]}}